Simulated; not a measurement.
{"formula": "ScNi3Al2", "space_group": "P6/mmm", "property": "plasma frequency and Fermi velocity", "method": {"name": "r²SCAN", "program": "The DFT code and BoltzTraP2 26.3.1", "known_error": "In our tests on 28 metals, its plasma frequencies missed the measured ones by 13% in the median and were mostly too high, most of all in the magnets Fe and FeSn, at 1.7 and 2.6 times the measured."}, "notes": ["BoltzTraP2 interpolated the bands from 481 irreducible k-points. The sums over the Fermi surface are at 300 K, without spin–orbit coupling. The plasma frequency is Drude's, unscreened. All electrons are taken to have one mean free path λ, which isn't calculated. Correlations that make electrons heavier are left out."], "values": {"plasma_frequency_eV": 5.29, "rms_fermi_velocity_1e5_m_per_s": 5.72, "resistivity_times_mean_free_path_1e-16_ohm_m2": 10.6, "lowest_plasma_frequency_eV": 3.57, "highest_plasma_frequency_eV": 7.65, "resistivity_times_mean_free_path_along_best_axis_1e-16_ohm_m2": 5.58, "resistivity_times_mean_free_path_along_worst_axis_1e-16_ohm_m2": 19.1}, "structure": {"cell": {"a": 5.03, "c": 3.781}, "sites": [["Sc", "1a", 0, 0, 0], ["Ni", "3g", 0.5, 0, 0.5], ["Al", "2c", "1/3", "2/3", 0]], "relaxed_in": "r²SCAN", "starting_structure": "a calculated one from the Alexandria database"}, "ground_state": {"method": "r²SCAN", "program": "dft", "energy_above_hull_meV_per_atom": 76, "magnetic_order": "none"}, "notes_on_the_results": {"notes": ["The plasma frequency is 3.57 eV in the ab plane and 7.65 along c, with a root mean square of 5.29. On their own k-mesh, these sums have 0.45 states per eV and atom at the Fermi level.", "The resistivity times λ is 19.1 × 10⁻¹⁶ Ω m² in the ab plane and 5.58 along c, with a harmonic mean of 10.6."]}, "run_times": {"this_property": ["r²SCAN single point with band energies, 4 runs (6 atoms, 704 k-points): from 10 s (bands at 84 k-points) to 16 s (bands at 320 k-points) on 4 vCPUs (AMD EPYC), summing to 51 s.", "r²SCAN single point with band energies (6 atoms, 704 k-points, bands at 481 k-points): 6 s on 16 vCPUs (AMD EPYC).", "BoltzTraP2, band interpolation and Boltzmann transport, 3 runs (6 atoms, 5 bands): from 6 s (84 irreducible k-points) to 7 s (481 irreducible k-points) on 4 vCPUs (AMD EPYC), summing to 19 s.", "Together these used 6.3 vCPU-minutes."]}}